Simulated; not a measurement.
{"formula": "YAu2Zn2Ga", "space_group": "P-3m1", "property": "Mössbauer parameters", "of": {"nucleus": "197Au"}, "method": {"name": "r²SCAN", "program": "dft", "known_error": "Those of linear gold(I) were 11 to 38% too small, and those of square-planar gold(III) up to 1.9 mm/s off, most of all where the measured one is near zero."}, "notes": ["Spin–orbit coupling is left out, which can move the gradients at and beside Au. In our tests it moved some heavy elements' by next to nothing, and Bi's in Bi₂Se₃ by over half.", "The line was fitted to shifts from −1.47 to +2.45 mm/s, so one outside that range may be further off."], "values": {"sites": {"Au": {"isomer_shift_mm_per_s": null, "quadrupole_splitting_mm_per_s": 1.99, "Vzz_1e21_V_per_m2": 18.7, "asymmetry": 0, "Vzz_axis": "along c (towards a neighbouring Zn)"}}}, "structure": {"cell": {"a": 4.488, "c": 6.301}, "sites": [["Y", "1a", 0, 0, 0], ["Au", "2d", "1/3", "2/3", 0.2651], ["Zn", "2d", "1/3", "2/3", 0.715], ["Ga", "1b", 0, 0, 0.5]], "relaxed_in": "r²SCAN", "starting_structure": "a calculated one from the Alexandria database"}, "ground_state": {"method": "r²SCAN", "program": "dft", "energy_above_hull_meV_per_atom": 82, "magnetic_order": "none"}, "notes_on_the_results": {"notes": ["The parameters are for atoms at rest. Velocities are for the γ ray of 77.3 keV. The splitting has the sign of eQVzz, for the ground level's tabulated quadrupole moment Q of +547 mb (Stone, IAEA, INDC(NDS)-0833, 2021).", "At Au the isomer shift comes out as +5.05 mm/s.", "By Löwdin's projections in the DFT code, Au's d orbitals hold 9.67 electrons, and dxy + dx²−y² − (dxz + dyz)/2 − dz² is −0.04, with z along the axis of Vzz. These counts move charge from anions to cations, so they compare only between sites with like neighbours, and to about 0.03 electron. A positive imbalance makes Vzz more positive, but uneven p orbitals, which aren't counted, often outweigh it.", "The isomer shift is against a source in Pt, from the density at the nucleus by a straight line that is fitted to the measured shifts of 12 sites. It misses those by nearly a fifth of their range, so the shift isn't given as a value."]}, "run_times": {"this_property": ["r²SCAN single point with electric field gradients (6 atoms, 3,888 k-points): 52 s on 4 vCPUs (Intel Xeon).", "r²SCAN single point with electric field gradients on a coarser k-mesh as a check (6 atoms, 1,920 k-points): 90 s on 4 vCPUs (Intel Xeon).", "r²SCAN single point (6 atoms, 972 k-points): 31 s on 4 vCPUs (Intel Xeon).", "Together these used 12 vCPU-minutes."]}}